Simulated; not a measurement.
{"formula": "Tl2CdSiSe4", "space_group": "I-42m", "property": "band gap", "method": {"name": "HSE06, without phonons or spin–orbit coupling, but for the values that name the coupling", "program": "dft", "known_error": "In our tests on 56 compounds of Tl, Pb or Bi, HSE06 without spin–orbit coupling missed the measured gap by 0.5 eV on average, and was usually too wide."}, "notes": ["The change that spin–orbit coupling makes to the gap is from HSE06 made self-consistent with it.", "In our tests on 16 gaps under 4 eV, HSE06 with the coupling was 0.2 eV narrower than measured on average, and it can be 1 eV narrower in an ionic crystal.", "Coordinates of k are in the reciprocal axes of the conventional cell."], "values": {"band_gap_eV": 1.26, "gap_type": "direct", "valence_top_at": "zone-boundary point k = (1, 0, 0)", "conduction_bottom_at": "zone-boundary point k = (1, 0, 0)", "least_direct_gap_eV": 1.26, "band_gap_with_spin_orbit_eV": 1.04, "least_direct_gap_with_spin_orbit_eV": 1.04}, "structure": {"cell": {"a": 7.991, "c": 6.676}, "sites": [["Tl", "4c", 0, 0.5, 0], ["Cd", "2a", 0, 0, 0], ["Si", "2b", 0, 0, 0.5], ["Se", "8i", 0.1622, 0.1622, 0.2918]], "relaxed_in": "r²SCAN+rVV10", "starting_structure": "a calculated one, made by putting other elements into a structure from the Materials Project or the Crystallography Open Database and relaxing it with the learned potential PET-OMat"}, "ground_state": {"method": "r²SCAN+rVV10", "program": "dft", "energy_above_hull_meV_per_atom": 0, "band_gap_eV": 1.05, "band_gap_with_spin_orbit_eV": 0.83, "magnetic_order": "none"}, "run_times": {"this_property": ["HSE06 single point with band energies, 2 runs (8 atoms, bands at 2 k-points): 18 s (3×3×3 k-mesh) and 38 s (4×4×4 k-mesh) on 16 vCPUs.", "HSE06+SOC single point with band energies (8 atoms, 3×3×3 k-mesh, bands at 2 k-points): 2.2 min on 16 vCPUs (AMD EPYC).", "Together these used 50 vCPU-minutes."]}}